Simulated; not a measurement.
{"formula": "C18H16Cl2N4Pd", "space_group": "P-1", "property": "refractive index and optical absorption", "method": {"name": "r²SCAN+rVV10 by independent particles, moved to HSE06's gap, without excitons, local fields, phonons or spin–orbit coupling", "program": "dft", "known_error": "In our tests on three crystals of molecules or rare-gas atoms the refractive index was 6 to 9% too high, partly because their relaxed cells are denser than the measured ones."}, "notes": ["If this gap lies between the filled and the empty d levels of Pd, excitations within that shell can absorb light far below it.", "The onsets rest on HSE06's gap, which is too narrow in such crystals, and leave out excitons, which lower a real edge and so take back much of that error, or reverse it. In our two tests, that gap lay 0.3 and 0.4 eV above the measured edge of absorption.", "Coordinates of k are in the reciprocal axes of the conventional cell.", "The remaining notes are on the crystal's structure and ground state.", "In a crystal of molecules, the gap in r²SCAN+rVV10 was typically 35 to 45% narrower than by G₀W₀ in our tests."], "values": {"refractive_index_at_long_wavelengths": 1.82, "electronic_permittivity": 3.3, "refractive_index_at_589_nm": 1.86, "refractive_index_at_589_nm_by_polarisation": {"nearly perpendicular to the ac plane": 1.68, "at 37° from a": 1.87, "at 26° from c": 2.01}, "birefringence_at_long_wavelengths": 0.302, "birefringence_at_589_nm": 0.328, "abbe_number": 27, "onset_of_direct_absorption_at_1_per_μm_eV": 4.42, "onset_above_band_gap_eV": 0.34, "onset_of_direct_absorption_at_10_per_μm_eV": 4.67, "direct_absorption_at_589_nm_per_μm": 0, "efficiency_of_an_ideal_solar_cell_0.5_μm_thick_by_direct_absorption_percent": 0.0}, "structure": {"cell": {"a": 7.019, "b": 7.688, "c": 9.459, "alpha": 106.61, "beta": 99.63, "gamma": 115.42}, "sites": [["N", "2i", 0.1614, 0.8729, 0.8918], ["N", "2i", 0.3161, 0.7833, 0.7231], ["H", "2i", 0.0449, 0.6443, 0.4366], ["H", "2i", 0.1394, 0.9452, 0.6895], ["H", "2i", 0.141, 0.5833, 0.1949], ["H", "2i", 0.1898, 0.2141, 0.5376], ["H", "2i", 0.2625, 0.7545, 0.0515], ["H", "2i", 0.286, 0.1523, 0.2929], ["H", "2i", 0.463, 0.646, 0.8412], ["H", "2i", 0.4743, 0.3434, 0.7925], ["Pd", "1a", 0, 0, 0], ["C", "2i", 0.193, 0.8742, 0.758], ["C", "2i", 0.2129, 0.6768, 0.4418], ["C", "2i", 0.2664, 0.7772, 0.9448], ["C", "2i", 0.2678, 0.6427, 0.3062], ["C", "2i", 0.3646, 0.7215, 0.8412], ["C", "2i", 0.3576, 0.2456, 0.5427], ["C", "2i", 0.3742, 0.7493, 0.5848], ["C", "2i", 0.4104, 0.2118, 0.4059], ["C", "2i", 0.4826, 0.6819, 0.3135], ["Cl", "2i", 0.139, 0.2689, 0.9157]], "relaxed_in": "r²SCAN+rVV10", "starting_structure": "a measured one from the Crystallography Open Database"}, "ground_state": {"method": "r²SCAN+rVV10", "program": "dft", "energy_above_hull_meV_per_atom": 224, "magnetic_order": "none"}, "notes_on_the_results": {"notes": ["Every transition is moved up by 1.37 eV, which makes the least direct gap 4.16 eV, as in HSE06. The band gap in HSE06 is 4.08 eV, and without phonons nothing is absorbed between the two.", "The transition across r²SCAN+rVV10's least direct gap, at the zone-boundary point k = (0.5, 0, 0), is forbidden or nearly so: its Kane energy 2|p|²/m is under 0.01 eV. The first transition at that point whose mean Kane energy is 1 eV or more lies 1.73 eV higher.", "Some polarisation reaches 1 per μm at 4.40 eV, and at 5.16 eV all of them do, a spread of 0.76 eV. The first polarisation lies at 35° from c and the last at 25° from a, 88° apart.", "Up to 11 eV, the mean ε₂, smoothed by 0.1 eV, has peaks of 0.57 at 4.7 eV, 6.5 at 6.2 eV, 5.9 at 6.8 eV and 4.1 at 7.5 eV."]}, "run_times": {"this_property": ["HSE06 single point with band energies (41 atoms, 36 k-points, bands at 6 k-points): 22 s on 32 vCPUs (AMD EPYC).", "r²SCAN+rVV10 single point with independent-particle optics (41 atoms, 48 k-points, 176 bands, k·p interpolation between the k-points): 33 s on 16 vCPUs (AMD EPYC).", "r²SCAN+rVV10 single point with independent-particle optics (41 atoms, 48 k-points, 1 k-point for the optics, 63 empty bands): 27 s on 16 vCPUs (AMD EPYC).", "Together these used 28 vCPU-minutes."]}}